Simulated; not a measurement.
{"formula": "LaMgCo", "space_group": "P-1", "property": "magnetic ordering temperature, exchange couplings and magnons", "method": {"name": "r²SCAN linear response, with a classical Monte Carlo", "program": "The DFT code and UppASD 6.0.2"}, "notes": ["These values belong to the calculated collinear order, which may well not be the real one, and another order would have others.", "The spins are turned slightly, with all the electrons free to relax, and the energy is mapped on E = −Σ J e·e over pairs of unit vectors, so a positive J favours parallel spins.", "The Curie–Weiss temperature is much rougher than an ordering temperature, and can have the wrong sign where couplings compete.", "A coupling's neighbours are the number of such pairs that an atom of its first site has, on average.", "The remaining notes are on the crystal's structure and ground state.", "r²SCAN puts the magnetic metals Cr, Fe and Co too low in energy beside many of their compounds, so one that has been made can seem unstable, most of all where that element is among its competing phases.", "r²SCAN can give a metal moments that are too large, or that the real one lacks, and can choose the wrong order."], "caution": "Some of these results are doubtful; see the notes after them.", "structure": {"cell": {"a": 4.795, "b": 5.136, "c": 5.687, "alpha": 79.5, "beta": 87.89, "gamma": 88.73}, "sites": [["La", "2i", 0.2497, 0.0865, 0.2004], ["Mg", "2i", 0.2418, 0.4758, 0.6532], ["Co", "2i", 0.2769, 0.5706, 0.1022]], "relaxed_in": "r²SCAN", "starting_structure": "a calculated one from the Alexandria database"}, "values": {"curie_temperature_K": null, "mean_field_temperature_K": 431, "curie_weiss_temperature_K": 431, "model_keeps_the_order": true, "magnon_bandwidth_meV": 402, "mean_spins_with_what_they_induce_μB": {"Co": 1.06}, "chief_couplings": [{"pair": "Co–Co", "distance_Å": 2.55, "neighbours": 1, "J_meV": 63.6}, {"pair": "Co–Co", "distance_Å": 3.09, "neighbours": 1, "J_meV": 16.4}, {"pair": "Co–Co", "distance_Å": 4.8, "neighbours": 2, "J_meV": 1.6}, {"pair": "Co–Co", "distance_Å": 4.87, "neighbours": 1, "J_meV": 3.0}, {"pair": "Co–Co", "distance_Å": 5.1, "neighbours": 1, "J_meV": -7.5}, {"pair": "Co–Co", "distance_Å": 6.48, "neighbours": 1, "J_meV": 5.0}, {"pair": "Co–Co", "distance_Å": 6.79, "neighbours": 1, "J_meV": 5.1}]}, "ground_state": {"method": "r²SCAN", "program": "dft", "energy_above_hull_meV_per_atom": 140, "magnetic_order": "ferromagnetic"}, "notes_on_the_results": {"notes": ["In this calculation it is a metal.", "All of one atom's couplings add up to: Co +111 meV. The model fades them out between 12 and 24 Å, and each sum is of the faded ones, though the chief couplings are given whole.", "This order isn't quite stable in the model, but cooling it in UppASD finds nothing that is lower by a thousandth of its energy.", "In a classical Monte Carlo (UppASD) it orders at 229 K, against 431 K in mean field. In one direction the order has next to no stiffness, so the Monte Carlo's figure depends much on the shape of the sample that was simulated, and isn't given as a value.", "The magnons are from linear spin-wave theory without anisotropy, and some spins twist almost freely, at least in one direction, so no stiffness is given for the long waves. The higher magnons would be broadened by the electrons' spin flips. The model holds these small moments at a fixed size, so its magnons may be far off.", "The response is on a k-mesh of 324 points, with a smearing of 0.1 eV.", "A metal's distant couplings converge slowly. In our test on 142 metals of up to 16 atoms, by the force theorem, a k-mesh 1.5 times as fine, with the couplings faded out by 36 Å, changed the mean-field temperature by a median 1%. It changed those stiffnesses and magnon speeds that we would give as values by a median 3%, and one in ten by over 14%, and it reversed the order's stability against small turns in 9 of the metals.", "The remaining notes are on the crystal's structure and ground state.", "The crystal's relaxation began in space group P2_1/m with 6 atoms in the primitive cell, and didn't keep that symmetry.", "Another structure of this formula, one from Alexandria in space group Cmcm, lies 63 meV per atom below the crystal."]}, "run_times": {"this_property": ["r²SCAN single point (12 atoms, 60 k-points, spin-polarised, light settings): 14 s on 16 vCPUs (Intel Xeon).", "r²SCAN single point with exchange couplings (12 atoms, 324 k-points, spin-polarised): 30 min on 16 vCPUs (Intel Xeon).", "UppASD, classical Heisenberg Monte Carlo temperature scan with the model's ground state and spin waves (4 spins and 1,668 couplings per cell, supercells of some thousands of spins): 7.5 min on 2 vCPUs (AMD EPYC).", "Together these used 8.3 vCPU-hours."]}}